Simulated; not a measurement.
{"step": "SiH3CH3* → CH3* + SiH3*", "covered_by": "CH3*, 14 in the cell, or 10.3 a nm²", "face": "C54-TiSi₂(111)", "about": "Part of a network of reactions for the thermal atomic layer deposition of TiSi2 on itself. The slab was cut from the crystal at rev-vdW-DF2's lattice (a = 4.805, b = 8.267, c = 8.541 Å), and is 6.9 Å thick, with its lowest 42% of atoms held and Si outermost. In rev-vdW-DF2 it had the lowest surface energy of 26 endings of 9 low-index faces that aren't polar, each in its smallest cell, at chemical potentials midway between those of the film's equilibria with its two neighbouring solids. In rev-vdW-DF2's tests of this slab with Cl, CO and an adatom, a finer k-mesh than the energies' moved an energy of adsorption by up to 0.01 eV (1.1%), a wider cell (where the site was the same) by 0.006 eV (0.5%), and more held layers by 0.04 eV (3.5%), where the percentages are of those energies' mean size. The film is taken to be this form of the crystal, though it may grow in another, or be amorphous.", "method": "Plane-wave PAW DFT in our DFT code. rev-vdW-DF2 made the structures and vibrations, from starts that learned potentials proposed, and r²SCAN+rVV10, optB88-vdW and RPBE are single points on those structures. optB88-vdW is close kin to rev-vdW-DF2, so their agreement shows little. RPBE has no dispersion, so it binds large fragments too weakly, to the slab and to each other. A star marks what is adsorbed. Energies are electronic, with no zero-point energy unless they say so. PET-MAD ran with D3 dispersion. The slab is Ti24Si48, with its lowest 30 atoms held, in a cell of 1.36 nm² by 27.5 Å, with a dipole correction. Its k-mesh is 2×2 shifted for structures and 3×3 for energies, which are extrapolated from a Gaussian smearing of 0.2 eV. Each energy had a search for lower electronic states. rev-vdW-DF2's also tested for a magnet, and the other methods have spin only where it found one. In a bond or a structure the slab's atoms are marked (s) and the layer's (l), and z is from the slab's highest atom under the layer alone. Atoms count as bonded within 1.22 times the sum of their covalent radii plus 0.1 Å, and hollows of different stacking aren't told apart. Wavenumbers are with the slab held still, so by the reduced mass the stretch of a bond to one of its atoms is too low, by up to about half where that atom is much the lighter. The layer is held still too, so the stretch of a heavy atom's bond to one of its light atoms can be several times too low. The layer's copies are spectators, and whatever the equation names is added to them. Every structure has that same count, which stay whole on the slab but are arranged anew, and its energy is taken against the layer alone, as its own search arranged it, which needn't be the lowest way. What is added can squeeze the spectators into the rest of a small cell, which can cost more than on a wide face at this coverage. Only a metal atom that is added, bare or in a complex, may bond to spectators, and not if one of its ligands is their like. Any other bond to one counts as another species, and so as another step. Whether such a layer would form, or last at a process's temperature, isn't tested here. Each reactant and product is at its lowest found, in a cell of its own with the whole layer. But SiH3CH3* was sought by landing the free molecule, so a lower form may lie behind a barrier. A path may pass through such a form, and the values still count from the given one.", "the_layer_alone_in_rev-vdW-DF2": {"copies_by_their_bonds": {"C to 1 Si": 9, "C to 1 Si and 1 Ti; H to 1 Ti": 3, "C to 1 Si and 1 Ti": 1, "C to 1 Si and 2 Ti; H to 1 Ti (×2)": 1}, "it_rebuilds_the_face": "It moves atoms of the slab by up to about 1.6 Å."}, "search": "The learned potential PET-MAD began 18 scans and 40 guesses with the bonds half made, tried tops in 112 further arrangements of the spectators, and refined the lowest. DFT tried 1 of its lowest paths, and a lower one may exist. Moves between sites, of the spectators too, are taken to be faster than the step.", "known_errors": ["Against 15 barriers of small molecules on Ru, Rh, Ir and NiAl, derived from measurements (three are those of functionals that match molecular beams, one of them RPBE), the mean absolute error was 0.41 eV (46% of the mean size) in rev-vdW-DF2, 0.50 (55%) in r²SCAN+rVV10, 0.35 (39%) in optB88-vdW and 0.16 (18%) in RPBE. On average rev-vdW-DF2 put the 7 from the gas 0.56 eV (77%) too low, the 5 splittings on the surface 0.29 eV (31%) too low and the 3 recombinations 0.28 eV (22%) too high. In rev-vdW-DF2, 29 differences between them of over 0.2 eV (0.87 on average) were 58% off, and 86% had the right sign. So rev-vdW-DF2 missed our pass mark (0.2 eV and 25%, with differences under 50% off and 85% right in sign). RPBE met it. Trends between faces are barely tested. No measured case had a halogen, a precursor or a large ligand, or was on Mo or a silicide.", "That check is of clean faces. Among spectators only two values were checked, water's binding among O on Ru and CO's barrier to burning among O on Rh (with 0.44 of a layer, against the measured 0.5), and the mean absolute error was 0.18 eV (20% of the mean size) in rev-vdW-DF2, 0.33 (37%) in r²SCAN+rVV10, 0.18 (21%) in optB88-vdW and 0.27 (30%) in RPBE. These are too few for a pass.", "A lower arrangement may exist. A fragment that is no step's reactant has seldom had such a start.", "Of 161 random states and tops on covered faces, a search twice as long from another seed found one lower by over 0.1 eV for 29 (18%), by 1.12 eV at most, and only a higher one for 25. It found one for 1 of the 2 that had none.", "In 14 random cases with no spin in the narrower cells, VASP's r²SCAN+rVV10 gave the saddles' heights over their two ends within 0.008 eV of this program's on average (1.0% of their mean size), and 0.04 eV at worst."], "outcome": "The top is a saddle that was converged on DFT's forces, with a negative curvature along its mode. DFT relaxations from its two sides gave the structures before and after it. Those could stop at 0.05 eV/Å, so either may be a shelf and no true minimum.", "top_above_the_reactants_eV": {"covered": {"rev-vdW-DF2": 3.01, "r²SCAN+rVV10": 3.09, "optB88-vdW": 2.99, "RPBE": 3.35, "range": "0.36 eV, 12% of their mean size (0.10 eV without RPBE)"}, "clean": {"rev-vdW-DF2": 0.81, "r²SCAN+rVV10": 0.81, "optB88-vdW": 0.89, "RPBE": 0.86}}, "top_above_the_free_molecule_eV": {"covered": {"rev-vdW-DF2": 2.75, "r²SCAN+rVV10": 2.83, "optB88-vdW": 2.64, "RPBE": 3.5, "range": "0.86 eV, 29% of their mean size (0.19 eV without RPBE)", "signs": "agree"}, "clean": {"rev-vdW-DF2": 0.38, "r²SCAN+rVV10": 0.36, "optB88-vdW": 0.47, "RPBE": 1.05}}, "top_above_the_products_eV": {"covered": {"rev-vdW-DF2": 1.65, "r²SCAN+rVV10": 1.83, "optB88-vdW": 1.45, "RPBE": 0.97, "range": "0.86 eV, 58% of their mean size (0.38 eV without RPBE)"}, "clean": {"rev-vdW-DF2": 0.74, "r²SCAN+rVV10": 0.78, "optB88-vdW": 0.76, "RPBE": 0.7}}, "reaction_energy_eV": {"covered": {"r²SCAN+rVV10": 1.26, "optB88-vdW": 1.54, "RPBE": 2.39, "signs": "agree"}, "clean": {"rev-vdW-DF2": 0.06, "r²SCAN+rVV10": 0.03, "optB88-vdW": 0.14, "RPBE": 0.16}}, "rates": {"about": "By transition-state theory, at kT/h over the highest in free energy of the top and the two sides, with no tunnelling, diffusion or count of equivalent paths. Where two fragments meet, a constant is per site, and is to be multiplied by both coverages. The adsorbate's atoms vibrate harmonically on a rigid slab, with imaginary modes and those under 50 cm⁻¹ raised to that, which understates the entropy of what is loosely bound. They leave out the layer's own vibrations and the entropy of its arrangements.", "°C": [200, 300, 400], "forward": {"rev-vdW-DF2_zero_point_change_to_the_top_eV": -0.09, "rev-vdW-DF2_prefactor_over_the_top_at_300_°C_per_s": "3.0e+12", "log10_rate_constant_per_s": {"rev-vdW-DF2": [-18.7, -13.2, -9.3], "r²SCAN+rVV10": [-19.6, -14.0, -10.0], "optB88-vdW": [-18.6, -13.1, -9.2], "RPBE": [-22.4, -16.3, -11.9], "range": [3.8, 3.2, 2.7], "range_without_RPBE": [1.0, 0.9, 0.8]}}, "backward": {"rev-vdW-DF2_zero_point_change_to_the_top_eV": -0.13, "rev-vdW-DF2_prefactor_over_the_top_at_300_°C_per_s": "3.8e+15", "log10_rate_constant_per_s": {"rev-vdW-DF2": [-0.9, 2.2, 4.3], "r²SCAN+rVV10": [-2.7, 0.7, 3.0], "optB88-vdW": [1.3, 4.0, 5.9], "RPBE": [6.5, 8.2, 9.5], "range": [9.2, 7.5, 6.5], "range_without_RPBE": [4.0, 3.3, 2.9]}}, "from_the_gas": {"about": "Of an ideal gas that is trapped at every collision, and then either leaves or takes this step, on 15 sites a nm². It assumes a free way to where the path begins, which may be a ready hole in the layer, so the real chance may be orders of magnitude lower.", "collisions_per_site_and_s_at_10_Pa": [12000.0, 11000.0, 10000.0], "log10_chance_per_collision_if_the_way_in_is_free": {"rev-vdW-DF2": [-31.5, -26.2, -22.5], "r²SCAN+rVV10": [-32.3, -26.9, -23.1], "optB88-vdW": [-30.3, -25.3, -21.7], "RPBE": [-39.4, -32.8, -28.1], "range": [9.1, 7.5, 6.4], "range_without_RPBE": [2.0, 1.6, 1.4]}}}, "in_rev-vdW-DF2": {"apart": {"SiH3CH3*": "it lies clear of the slab", "CH3*": "C to 1 Si and 1 Ti; H to 1 Ti", "SiH3*": "Si to 1 Si and 1 Ti; H to 1 Ti"}, "along_the_path": {"before": {"eV_against_the_top_on_the_structures_mesh": -3.0, "parting_C1–Si5_Å": 1.88, "bonded": "it lies clear of the slab"}, "top": {"eV_against_the_top_on_the_structures_mesh": 0.0, "parting_C1–Si5_Å": 2.53, "bonded": "C to 1 Si"}, "after": {"eV_against_the_top_on_the_structures_mesh": -0.58, "parting_C1–Si5_Å": 4.44, "bonded": "C to 1 Si"}}, "at_the_top": {"bonds_to_the_slab_Å": {"C1–Si(s)": [2.13]}, "own_bonds_Å": {"C1–H2": 1.09, "C1–H3": 1.09, "C1–H4": 1.09, "Si5–H6": 1.49, "Si5–H7": 1.49, "Si5–H8": 1.49}, "bader_charge_e": -0.29, "bader_charges_e": {"C1": -0.52, "H2": 0.01, "H3": 0.02, "H4": 0.03, "Si5": 2.11, "H6": -0.65, "H7": -0.65, "H8": -0.65}, "work_function_eV": {"the_layer_alone": 3.67, "with_it": 3.56}, "moment_of_the_cell_μB": 0.5, "wavenumbers_cm-1": "440i 41 48 79 149 165 189 249 275 330 679 816 874 899 905 913 1340 1370 2117 2169 2171 2963 3102 3120", "to_the_nearest_spectators_Å": ["H2–H(l) 1.92", "H3–H(l) 1.94", "H2–H(l) 2.08"], "structure_Å": "C1 0.00 0.00 2.79; H2 -0.95 -0.53 2.75; H3 -0.05 1.09 2.68; H4 0.69 -0.36 3.56; Si5 -1.29 0.88 4.78; H6 -1.84 -0.24 5.60; H7 -0.46 1.81 5.60; H8 -2.39 1.63 4.10; Si(s) 1.08 -0.52 1.03; H(l) -0.98 -2.21 1.83; H(l) -0.73 1.86 1.04; H(l) -2.91 -1.16 2.46"}}, "notes": ["SiH3CH3* is bound differently on the clean face (Si to 1 Ti; H to 1 Ti), so the two faces' values are of unlike states.", "The two faces' tops are bound in unlike ways, so their difference includes a change of path.", "In RPBE the reactant lies above the free molecule at this structure, so barriers and rates from that state mean little there."], "doubts": ["Some of these results are doubtful; see the notes after them."], "notes_on_the_results": {"doubts": ["SiH3CH3*, with the layer, moves an atom of the slab by about 2.08 Å, so it doesn't simply lie on the face as that was cut.", "CH3*, with the layer, moves an atom of the slab by about 2.06 Å, so it doesn't simply lie on the face as that was cut.", "SiH3*, with the layer, moves an atom of the slab by about 1.89 Å, so it doesn't simply lie on the face as that was cut.", "The top, with the layer, moves an atom of the slab by about 2.12 Å, so it doesn't simply lie on the face as that was cut.", "The top is taken against the reactant's rearranged layer too.", "Past the top one product has yet to bond to the surface. DFT didn't follow the rest of the way, so the barrier may be too low."]}, "run_times": ["a search for a fragment's layers with the learned potential PET-MAD (168 atoms): 6,295 s on 16 vCPUs (AMD EPYC).", "anneals by molecular dynamics, and relaxations with a learned potential, and not DFT (128 atoms): 128 s on one shared H100.", "relaxations with a learned potential, and not DFT (128 atoms): 2 s on one shared H100.", "rev-vdW-DF2 relaxation of a slab in our DFT code, 5 runs (128 atoms): 101 to 301 s each on 16 vCPUs (AMD EPYC, Intel Xeon).", "rev-vdW-DF2 single point on a slab in our DFT code, with a search for lower electronic states, 6 runs (128 to 136 atoms): 22 to 1,163 s each on 16 vCPUs (AMD EPYC, Intel Xeon).", "a search for a fragment's poses with the learned potential PET-MAD (80 atoms): 201 s on 16 vCPUs (AMD EPYC).", "a search for a step's saddles with the learned potential PET-MAD, 2 runs (80 to 136 atoms): 1,254 to 3,684 s each on 16 vCPUs (AMD EPYC).", "a search for a fragment's poses among spectators with the learned potential PET-MAD (136 atoms): 1,572 s on 16 vCPUs (AMD EPYC).", "rev-vdW-DF2 search for a saddle and its ends in our DFT code, with the learned potential PET-MAD choosing the steps, 2 runs (136 atoms): 756 to 3,330 s each on 16 vCPUs (AMD EPYC, Intel Xeon).", "r²SCAN+rVV10 single point on a slab in our DFT code, with a search for lower electronic states, 2 runs (128 atoms): 126 to 388 s each on 16 vCPUs (AMD EPYC, Intel Xeon).", "optB88-vdW single point on a slab in our DFT code, with a search for lower electronic states, 2 runs (128 atoms): 56 to 67 s each on 16 vCPUs (AMD EPYC, Intel Xeon).", "RPBE single point on a slab in our DFT code, with a search for lower electronic states, 2 runs (128 atoms): 42 to 116 s each on 16 vCPUs (AMD EPYC).", "r²SCAN+rVV10 single point on a slab in our DFT code, with a search for lower electronic states, 2 runs (136 atoms): 222 to 248 s each on 32 vCPUs (AMD EPYC).", "optB88-vdW single point on a slab in our DFT code, with a search for lower electronic states, 2 runs (136 atoms): 180 to 238 s each on 32 vCPUs (AMD EPYC, Intel Xeon).", "RPBE single point on a slab in our DFT code, with a search for lower electronic states, 2 runs (136 atoms): 143 to 169 s each on 32 vCPUs (AMD EPYC, Intel Xeon).", "rev-vdW-DF2 force constants of an adsorbate by finite differences in our DFT code, 4 runs (136 atoms): 496 to 672 s each on 16 vCPUs (AMD EPYC, Intel Xeon).", "rev-vdW-DF2 single point on a slab in our DFT code, with a search for lower electronic states (136 atoms): 206 s on 32 vCPUs (AMD EPYC)."]}